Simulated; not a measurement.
{"material": "amorphous SiO₂/largely crystalline HfO₂ with an oxide layer of 75% Nb and 25% Zr", "family": "dipole layers between amorphous silica and largely crystalline hafnia", "design": {"dopant": "Nb", "codopant": "Zr", "share": 25}, "added_cations_1e14_per_cm2": {"Nb": 5.44, "Zr": 1.81}, "method": "Learned potentials made this structure. NEP89 quenched the two films, and PET-MAD relaxed them, and then, with every mass set to 25 u, melted the middle of the stack at 5000 K, held it at 3200 K for 4.5 ps, cooled it to 1400 K in 9 ps and then to 100 K, and relaxed it. r²SCAN at 500 eV (PAW, Γ point, dipole correction) then relaxed it for up to 12 steps, towards 0.12 eV/Å. Atoms tagged 0 stayed where the potentials put them, and those tagged 2 moved as one body. The undoped stacks' and crystalline oxides' values were calculated beforehand in the DFT code, with the same PAW files. A threshold shift is the vacuum step of a blank, which is the same stack with a layer of HfO₂, less this stack's.", "check_against_measurements": "This method missed its check: for six elements, differences between mean shifts were 0.32 V off, where 0.25 was allowed and predicting no change gives 0.44. That supports a large change's direction, and not its size. The other quantities are unchecked. No measured shift was compared for Nb. No measured shift was compared for Zr.", "limits": "There is no silicon channel, gate metal or fixed charge, and the layer was put at the interface by hand. The potentials have no explicit long-range electrostatics. PET-MAD's energies favour large dipoles more than r²SCAN's do, so it probably exaggerates differences between layers. The slab's free faces can set its gap. The melt's height is fixed by an assumed volume for each oxide, which the added thickness mostly repeats.", "note": "This is one small glass. Its step scatters from glass to glass by 0.6 to 1.2 V, depending on the layer, so only the mean of many is a prediction. A state's shares are as the DFT code divides it among the atoms, and another division would give other shares.", "zero_of_the_shifts": "The blank only adds HfO₂ to HfO₂, which should shift nothing, yet its vacuum step lies 0.26 ± 0.05 V from that of the stack with no layer, for an unknown cause. So the zero of these shifts is unsure by about that much, and those from the blank were mostly more negative than the measured ones. This layer's mean shift is negative from the blank and positive from the stack with no layer, so the calculation doesn't show which way it moves a threshold.", "threshold_shift_of_all_cells_V": {"mean": -0.156, "standard_error": 0.06, "cells": 126, "mean_from_the_stack_with_no_layer": 0.112}, "r2SCAN": {"vacuum_step_hafnia_less_silica_eV": -1.827, "slab_gap_eV": 3.183, "highest_filled_state_shares": {"Si": 0.03, "O": 0.95, "Hf": 0.0, "Zr": 0.01, "Nb": 0.01}, "lowest_empty_state_shares": {"Si": 0.0, "O": 0.3, "Hf": 0.04, "Zr": 0.02, "Nb": 0.63}, "threshold_shift_V": 0.226, "largest_force_left_eV_per_angstrom": 0.628, "dopants": {"Nb": {"effective_coordination_number": 4.59, "oxygen_bond_angstrom": 1.915, "share_of_its_oxygens_on_Si": 0.15, "share_of_its_oxygens_on_Hf": 0.54}, "Zr": {"effective_coordination_number": 4.48, "oxygen_bond_angstrom": 2.022, "share_of_its_oxygens_on_Si": 0.3, "share_of_its_oxygens_on_Hf": 0.1}}, "Si_O_Si_bridges": 44, "oxygens_on_one_Si": 9, "O_O_bonds": 0}, "structure_from_the_learned_potentials": {"cell_angstrom": [10.5, 10.5, 30.0], "elements": "Si Si Si Si O Si O O O O O O O O Si O Si O O O O Si Si O Si O Si Si O Si O Si O O Si O O Si Si O Si O O O Si O Si O O O O O O O O Si O O O Si O O O O O O Si O O O Si O O O O Hf Hf Hf O O Hf O Hf O Hf O O Hf O O Hf Hf O O Hf Hf O O Hf Hf O O O O Hf O O Hf O Hf O O Hf O O O O O O O Hf O O O O Hf Hf O O O O O Hf Hf O O O O O O O O Hf Hf O O Zr Nb O O Nb Zr O Nb Nb Nb O O Nb O O O O O O O O O O O O", "tags": "101101010100101010011001100100000010100100011100110111110010110101011110122222222111122111122121111111221112212121212212111211212211122212122222111111111111111111111111111", "positions_angstrom": [[5.549, 1.146, 11.108], [0.029, 0.477, 6.405], [2.972, 1.361, 12.615], [1.384, 1.037, 10.05], [0.359, 4.674, 5.766], [9.575, 2.611, 11.122], [9.82, 3.483, 7.788], [9.237, 1.216, 11.869], [0.684, 6.24, 7.975], [6.862, 0.454, 11.744], [0.181, 1.954, 5.753], [3.672, 9.9, 8.057], [10.046, 7.655, 10.164], [10.15, 7.222, 5.777], [4.728, 3.765, 9.724], [7.643, 7.976, 5.855], [10.266, 6.247, 9.321], [6.54, 6.491, 7.653], [8.519, 3.264, 5.485], [4.984, 10.498, 10.13], [0.978, 8.243, 12.319], [5.299, 6.483, 8.665], [2.772, 0.63, 7.456], [8.382, 7.677, 15.235], [8.345, 10.436, 11.44], [7.267, 3.893, 7.707], [9.726, 9.904, 8.926], [2.912, 4.328, 12.178], [4.418, 3.445, 8.156], [9.18, 8.419, 6.281], [9.658, 9.838, 5.606], [4.358, 3.107, 6.586], [4.987, 6.878, 5.574], [2.139, 1.494, 8.684], [0.075, 5.129, 12.028], [1.559, 10.446, 6.613], [2.974, 8.356, 15.757], [0.732, 6.16, 6.345], [6.57, 6.749, 6.064], [5.271, 7.993, 9.274], [3.713, 6.039, 6.237], [9.44, 8.628, 7.9], [3.912, 6.239, 7.841], [2.336, 2.811, 12.726], [4.278, 9.267, 9.406], [4.155, 4.444, 13.228], [8.556, 4.02, 8.662], [9.779, 0.637, 7.85], [4.585, 1.416, 12.367], [9.659, 6.421, 12.448], [2.232, 6.563, 5.844], [0.464, 2.312, 10.367], [5.454, 5.249, 9.719], [8.905, 9.067, 12.168], [8.493, 3.122, 10.01], [9.974, 7.886, 11.803], [7.074, 5.351, 5.414], [8.817, 5.601, 8.985], [0.46, 5.291, 10.434], [9.993, 3.36, 6.176], [5.69, 2.552, 10.29], [2.321, 0.641, 11.304], [3.708, 4.437, 5.889], [0.573, 10.13, 9.792], [3.584, 1.677, 6.497], [1.5, 5.075, 12.758], [7.146, 3.866, 6.082], [3.408, 3.797, 10.662], [3.028, 8.67, 10.256], [8.433, 10.118, 9.855], [1.826, 8.761, 16.772], [5.812, 2.971, 5.852], [0.884, 8.219, 20.706], [0.714, 6.709, 24.533], [7.717, 6.708, 24.526], [4.217, 0.09, 23.055], [5.966, 2.754, 24.156], [7.716, 0.092, 23.057], [5.966, 4.225, 22.763], [9.469, 6.753, 22.57], [9.466, 2.754, 24.162], [10.442, 5.266, 16.711], [4.203, 9.587, 19.262], [7.768, 2.883, 20.634], [0.689, 9.686, 19.364], [5.968, 6.752, 22.57], [9.467, 4.225, 22.772], [4.058, 4.451, 19.056], [9.65, 8.276, 18.949], [4.336, 2.948, 20.562], [7.754, 9.467, 19.332], [7.717, 5.34, 23.053], [7.712, 3.902, 24.583], [0.692, 5.695, 20.983], [0.717, 5.342, 23.058], [7.787, 4.434, 19.228], [6.413, 2.8, 18.428], [5.918, 8.462, 19.066], [9.276, 7.097, 17.098], [2.576, 1.821, 20.466], [7.411, 0.432, 16.472], [0.421, 8.028, 16.573], [2.463, 1.505, 22.573], [2.465, 9.478, 22.772], [9.6, 1.866, 20.395], [2.455, 0.364, 19.054], [5.938, 5.126, 19.547], [0.714, 0.092, 23.059], [5.968, 1.502, 22.573], [5.713, 6.968, 20.436], [2.463, 6.756, 22.575], [0.932, 2.705, 17.187], [4.216, 5.34, 23.054], [5.458, 5.861, 15.208], [4.218, 6.707, 24.529], [5.932, 0.378, 18.883], [9.465, 9.476, 22.767], [4.217, 3.899, 24.581], [6.133, 9.871, 14.353], [5.967, 9.474, 22.766], [6.064, 1.759, 20.441], [7.617, 0.33, 20.912], [7.976, 5.52, 20.928], [0.716, 1.459, 24.534], [9.468, 5.741, 18.863], [9.547, 6.931, 20.548], [2.466, 2.754, 24.159], [0.736, 0.438, 20.962], [7.715, 9.15, 24.583], [0.713, 9.152, 24.584], [9.484, 0.337, 19.078], [5.573, 8.235, 16.271], [2.334, 6.786, 20.374], [2.465, 8.004, 24.16], [4.217, 9.149, 24.582], [0.716, 3.902, 24.586], [7.928, 8.702, 17.432], [7.716, 1.459, 24.532], [3.97, 5.62, 20.914], [4.216, 1.457, 24.528], [2.466, 4.226, 22.77], [9.466, 1.505, 22.576], [5.967, 8.002, 24.156], [9.465, 8.003, 24.156], [3.26, 6.103, 11.53], [3.254, 2.604, 18.412], [4.155, 9.592, 14.693], [0.426, 4.266, 18.141], [4.358, 0.517, 16.707], [6.003, 2.632, 15.535], [7.195, 9.023, 15.66], [4.636, 4.012, 15.045], [4.313, 6.615, 18.497], [2.49, 1.645, 16.944], [5.551, 6.358, 16.992], [2.777, 7.78, 11.872], [0.902, 2.866, 20.151], [2.877, 0.41, 13.934], [6.047, 1.504, 17.021], [9.364, 3.204, 18.708], [7.706, 7.993, 20.664], [4.002, 8.411, 13.081], [1.568, 10.396, 16.699], [2.064, 5.173, 18.856], [4.291, 0.348, 20.874], [9.715, 3.779, 12.227], [2.278, 8.493, 18.383], [3.948, 8.177, 20.64], [3.108, 2.711, 15.607], [4.583, 4.588, 17.091], [7.331, 5.915, 17.451]]}, "structure_after_r2SCAN": {"cell_angstrom": [10.5, 10.5, 30.0], "elements": "Si Si Si Si O Si O O O O O O O O Si O Si O O O O Si Si O Si O Si Si O Si O Si O O Si O O Si Si O Si O O O Si O Si O O O O O O O O Si O O O Si O O O O O O Si O O O Si O O O O Hf Hf Hf O O Hf O Hf O Hf O O Hf O O Hf Hf O O Hf Hf O O Hf Hf O O O O Hf O O Hf O Hf O O Hf O O O O O O O Hf O O O O Hf Hf O O O O O Hf Hf O O O O O O O O Hf Hf O O Zr Nb O O Nb Zr O Nb Nb Nb O O Nb O O O O O O O O O O O O", "tags": "101101010100101010011001100100000010100100011100110111110010110101011110122222222111122111122121111111221112212121212212111211212211122212122222111111111111111111111111111", "positions_angstrom": [[5.608, 1.184, 11.062], [0.029, 0.477, 6.405], [3.012, 1.495, 12.623], [1.366, 1.08, 10.051], [0.359, 4.674, 5.766], [9.583, 2.643, 11.118], [9.82, 3.483, 7.788], [9.26, 1.24, 11.858], [0.684, 6.24, 7.975], [6.884, 0.479, 11.778], [0.181, 1.954, 5.753], [3.672, 9.9, 8.057], [10.032, 7.67, 10.144], [10.15, 7.222, 5.777], [4.773, 3.79, 9.724], [7.643, 7.976, 5.855], [10.262, 6.254, 9.313], [6.54, 6.491, 7.653], [8.519, 3.264, 5.485], [5.151, 10.559, 10.002], [0.952, 8.269, 12.291], [5.299, 6.483, 8.665], [2.772, 0.63, 7.456], [8.135, 9.001, 15.764], [8.362, 10.46, 11.44], [7.267, 3.893, 7.707], [9.726, 9.904, 8.926], [2.991, 4.51, 12.261], [4.418, 3.445, 8.156], [9.18, 8.419, 6.281], [9.658, 9.838, 5.606], [4.358, 3.107, 6.586], [4.987, 6.878, 5.574], [2.139, 1.494, 8.684], [0.09, 5.17, 12.023], [1.559, 10.446, 6.613], [2.666, 9.57, 16.375], [0.732, 6.16, 6.345], [6.57, 6.749, 6.064], [5.258, 7.997, 9.269], [3.713, 6.039, 6.237], [9.44, 8.628, 7.9], [3.912, 6.239, 7.841], [2.512, 2.99, 12.832], [4.352, 9.326, 9.396], [4.046, 4.879, 13.499], [8.556, 4.02, 8.662], [9.779, 0.637, 7.85], [4.59, 1.418, 12.268], [9.636, 6.444, 12.431], [2.232, 6.563, 5.844], [0.446, 2.366, 10.32], [5.502, 5.265, 9.71], [8.899, 9.084, 12.154], [8.482, 3.151, 10.028], [9.949, 7.902, 11.779], [7.074, 5.351, 5.414], [8.817, 5.601, 8.985], [0.464, 5.314, 10.432], [9.993, 3.36, 6.176], [5.764, 2.595, 10.266], [2.258, 0.793, 11.357], [3.708, 4.437, 5.889], [0.568, 10.156, 9.808], [3.584, 1.677, 6.497], [1.511, 5.197, 12.758], [7.146, 3.866, 6.082], [3.539, 3.885, 10.779], [3.168, 8.877, 10.415], [8.434, 10.141, 9.855], [1.484, 9.978, 17.353], [5.812, 2.971, 5.852], [0.423, 9.67, 21.29], [0.261, 8.206, 25.072], [7.265, 8.205, 25.065], [3.764, 1.586, 23.594], [5.514, 4.251, 24.695], [7.264, 1.588, 23.596], [5.514, 5.722, 23.302], [9.016, 8.25, 23.109], [9.013, 4.25, 24.702], [10.052, 6.466, 17.315], [3.802, 11.06, 19.786], [7.291, 4.388, 21.232], [0.239, 11.069, 19.899], [5.515, 8.249, 23.109], [9.015, 5.722, 23.311], [3.516, 5.847, 19.541], [9.308, 9.607, 19.424], [3.914, 4.385, 21.026], [7.294, 10.873, 19.755], [7.264, 6.836, 23.592], [7.26, 5.398, 25.122], [0.24, 7.164, 21.55], [0.264, 6.838, 23.598], [7.344, 5.848, 19.724], [6.095, 4.09, 18.979], [5.426, 9.804, 19.54], [8.924, 8.33, 17.638], [2.076, 3.262, 20.992], [6.863, 1.554, 17.134], [0.124, 9.175, 17.12], [2.011, 3.002, 23.112], [2.013, 10.974, 23.311], [9.057, 3.224, 20.942], [1.951, 1.773, 19.602], [5.479, 6.672, 19.758], [0.262, 1.588, 23.598], [5.516, 2.999, 23.112], [5.342, 8.381, 20.972], [2.01, 8.253, 23.114], [0.344, 3.861, 17.737], [3.764, 6.837, 23.593], [4.629, 6.941, 15.67], [3.766, 8.203, 25.068], [5.613, 1.717, 19.563], [9.013, 10.973, 23.306], [3.765, 5.396, 25.12], [5.735, 10.751, 14.761], [5.515, 10.971, 23.305], [5.646, 3.206, 21.014], [7.279, 1.83, 21.457], [7.357, 7.065, 21.425], [0.263, 2.956, 25.073], [9.058, 7.059, 19.468], [9.101, 8.36, 21.07], [2.014, 4.25, 24.698], [0.253, 1.879, 21.488], [7.262, 10.647, 25.122], [0.261, 10.648, 25.123], [9.022, 1.687, 19.578], [5.307, 9.165, 16.636], [1.894, 8.253, 20.926], [2.013, 9.501, 24.699], [3.764, 10.645, 25.122], [0.264, 5.399, 25.125], [7.456, 9.771, 18.018], [7.264, 2.956, 25.072], [3.593, 7.077, 21.398], [3.763, 2.954, 25.067], [2.014, 5.723, 23.309], [9.013, 3.002, 23.115], [5.514, 9.499, 24.695], [9.013, 9.5, 24.695], [3.277, 6.217, 11.494], [2.511, 4.095, 19.028], [3.966, 9.721, 14.843], [0.018, 5.483, 18.748], [3.879, 1.966, 17.77], [5.548, 3.722, 16.018], [6.837, 10.214, 16.199], [4.138, 4.994, 15.421], [3.74, 7.874, 18.644], [1.949, 2.879, 17.573], [5.119, 7.309, 17.507], [2.768, 7.875, 11.92], [0.374, 4.304, 20.73], [2.858, 0.589, 13.96], [5.6, 2.809, 17.642], [8.872, 4.536, 19.258], [7.299, 9.526, 21.176], [3.8, 8.402, 13.343], [1.156, 11.606, 17.257], [1.576, 6.603, 19.459], [3.815, 1.812, 21.403], [9.769, 3.796, 12.237], [1.877, 9.84, 18.995], [3.54, 9.574, 21.12], [2.603, 3.784, 16.129], [4.288, 5.528, 17.659], [7.032, 6.996, 17.786]]}, "run_times": ["melt and quench of 2 cells with the learned potential PET-MAD, 64 runs (171 atoms): 4,089 to 6,558 s each on 4 vCPUs (AMD EPYC).", "r²SCAN relaxation, 128 runs (171 atoms): 105 to 1,025 s each on 16 vCPUs (AMD EPYC, Intel Xeon).", "HSE06 single point, 4 runs (171 atoms): 503 to 756 s each on 16 vCPUs (AMD EPYC)."]}